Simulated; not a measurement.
{"formula": "FeCo4Ni8", "space_group": "C2/m", "property": "relaxed structure and formation energy", "method": {"name": "r²SCAN", "program": "dft", "known_error": "On magnetic metals in our tests, it missed measured formation enthalpies by 0.08 eV per atom and volumes by 2% on average. Its competing phases and elements may have used any of our builds. Put on one zero, their energies agreed within 0.13 meV per atom in nine of ten, but about one magnetic run in fifty ended in another state."}, "notes": ["A learned potential took the relaxation's first steps, and DFT finished it. No distortion of lower symmetry was looked for, except any that an order of spins or orbitals brings, so the crystal may be unstable against one.", "The hull is built from a list of measured and predicted phases of these elements, in the same method. Most of those were relaxed by a learned potential and then loosely by DFT, which in a few left the potential's cell as it was.", "In our tests the cohesive energies of 22 transition metals missed by 0.4 eV per atom on average, and a compound carries its elements' errors in proportion.", "The states at the Fermi level are averaged over about 0.1 eV.", "A label such as Co1 counts that element's sites, in the structure's order.", "The formation energy is relative to ferromagnetic bcc Fe, ferromagnetic fcc Co (lower in r²SCAN than its usual form) and ferromagnetic fcc Ni.", "Our list of phases has no other structure of this formula, so none was compared.", "r²SCAN puts the magnetic metals Cr, Fe and Co too low in energy beside many of their compounds, so one that has been made can seem unstable, most of all where that element is among its competing phases. In our tests, the formation energies of CoSb, Co₂P, Zr₂Co, HfCo₂, FeGe, FeSi and Cr₃Si lay about 0.1 to 0.2 eV per atom above measured ones, but those of Pt's alloys with Cr or Fe (CrPt₃, FePt, FePt₃ and Fe₃Pt) lay about as far below.", "r²SCAN can give a metal moments that are too large, or that the real one lacks, and can choose the wrong order."], "structure": {"cell": {"a": 7.854, "b": 3.466, "c": 10.232, "beta": 94.63}, "sites": [["Fe", "2a", 0, 0, 0], ["Co", "4i", 0.1571, 0, 0.5377], ["Co", "4i", 0.3857, 0, 0.845], ["Ni", "4i", 0.0814, 0, 0.769], ["Ni", "4i", 0.2276, 0, 0.3086], ["Ni", "4i", 0.3061, 0, 0.078], ["Ni", "4i", 0.4635, 0, 0.6151]], "relaxed_in": "r²SCAN", "before_relaxation": {"source": "a calculated one from the Alexandria database", "space_group": "C2/m", "cell": {"a": 7.908, "b": 3.512, "c": 10.283, "beta": 94.64}, "sites": [["Fe", "2a", 0, 0, 0], ["Co", "4i", 0.1554, 0, 0.5371], ["Co", "4i", 0.3862, 0, 0.8449], ["Ni", "4i", 0.0799, 0, 0.7702], ["Ni", "4i", 0.2292, 0, 0.3092], ["Ni", "4i", 0.3067, 0, 0.0771], ["Ni", "4i", 0.4621, 0, 0.6155]]}}, "values": {"formation_energy_eV_per_atom": -0.02, "energy_above_hull_meV_per_atom": 35, "cohesive_energy_eV_per_atom": 4.7, "band_gap_eV": 0.0, "states_at_fermi_level_per_eV_per_atom": 0.82, "unenhanced_sommerfeld_coefficient_mJ_per_K2_per_mol_of_atoms": 1.94, "density_g_per_cm3": 9.11, "volume_Å3_per_atom": 10.68, "magnetic_order": "ferromagnetic", "kind_of_order_is_decided_in_this_method": true, "net_moment_μB_per_formula_unit": 15.85, "dimensions_of_bonding": 3, "is_polar": false, "nearest_neighbours_Å": {"Co–Co": 2.43, "Co–Ni": 2.45, "Ni–Ni": 2.45, "Fe–Co": 2.47}, "neighbours": {"Fe": "4 Co at 2.47 Å and 8 Ni (2 at 2.47, 4 at 2.48 and 2 at 2.50 Å) [cuboctahedron]", "Co1": "3 Co (2 at 2.43 and 1 at 2.53 Å) and 9 Ni at 2.45 to 2.49 Å [cuboctahedron]", "Co2": "10 Ni at 2.45 to 2.51 Å and 2 Fe at 2.47 Å [cuboctahedron]", "Ni1": "7 Ni at 2.45 to 2.49 Å, 4 Co (1 at 2.45, 2 at 2.48 and 1 at 2.49 Å) and 1 Fe at 2.50 Å [cuboctahedron]", "Ni2": "5 Co (1 at 2.45 and 4 at 2.46 Å) and 7 Ni (4 at 2.46 and 3 at 2.49 Å) [cuboctahedron]", "Ni3": "5 Ni (2 at 2.45, 2 at 2.47 and 1 at 2.49 Å), 4 Co (2 at 2.47, 1 at 2.48 and 1 at 2.51 Å) and 3 Fe (1 at 2.47 and 2 at 2.48 Å) [cuboctahedron]", "Ni4": "6 Ni (2 at 2.46, 3 at 2.47 and 1 at 2.49 Å) and 6 Co (3 at 2.47 and 3 at 2.48 Å) [cuboctahedron]"}, "shortest_distances_of_other_pairs_Å": {"Fe–Fe": 3.47}, "lowest_mixture_of_other_formulas": [{"formula": "CoNi", "space_group": "Pmma", "share_of_atoms": 0.615, "formation_energy_eV_per_atom": -0.024, "structure_is_from": "our own calculations"}, {"formula": "FeNi3", "space_group": "Pm-3m", "share_of_atoms": 0.246, "formation_energy_eV_per_atom": -0.13, "structure_is_from": "the Materials Project"}, {"formula": "FeNi8", "space_group": "I4/mmm", "share_of_atoms": 0.139, "formation_energy_eV_per_atom": -0.06, "structure_is_from": "Alexandria"}], "energy_above_that_mixture_meV_per_atom": 35}, "notes_on_the_results": {"notes": ["The relaxed crystal is itself among the listed phases, one from Alexandria."]}, "run_times": {"relaxation_and_ground_state": ["The learned potential PET-OMat, first guess at the structure, which DFT may not use (13 atoms): 7 s on 4 vCPUs (Intel Xeon).", "r²SCAN single point, 16 runs: from 19 s (13 atoms, 80 k-points, spin-polarised) to 24 min (26 atoms, 192 k-points, spin-polarised, light settings) on 4 vCPUs, summing to 63 min.", "r²SCAN single point, 13 runs (spin-polarised): from 19 s (13 atoms, 400 k-points, light settings) to 3.9 min (26 atoms, 192 k-points, light settings) on 16 vCPUs, summing to 17 min.", "r²SCAN single point, 2 runs (26 atoms, spin-polarised, light settings): 4 s (192 k-points) and 5 s (200 k-points) on one H100 GPU.", "r²SCAN relaxation, 2 runs (13 atoms, 288 k-points, spin-polarised): 89 s (5 steps) and 2.3 min (8 steps) on 4 vCPUs.", "r²SCAN relaxation, 2 runs (spin-polarised): 61 s (13 atoms, 768 k-points, 5 steps) and 1.8 min (26 atoms, 150 k-points, 11 steps) on 16 vCPUs (AMD EPYC).", "r²SCAN single point, 2 runs (spin-polarised, light settings): 1.9 min (13 atoms, 400 k-points) and 6.5 min (26 atoms, 192 k-points) on 4 vCPUs.", "r²SCAN single point with band energies, 2 runs (13 atoms, 768 k-points, bands at 223 k-points, spin-polarised): 2.2 to 2.7 min each on 4 vCPUs (Intel Xeon 6975P-C).", "Together these used 11 vCPU-hours and 10 s of an H100."]}}